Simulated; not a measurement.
{"formula": "TlSbO4", "space_group": "Cmmm", "property": "effective masses", "method": {"name": "r²SCAN without spin–orbit coupling or phonons, as the bare bands' conductivity masses, averaged over each edge's carriers at 300 K", "program": "The DFT code and BoltzTraP2 26.3.1"}, "notes": ["A carrier's mass is the harmonic mean over directions.", "The distance to the next band is the least at one k-point, among the states within 0.1 eV of the edge.", "Coordinates of k are in the reciprocal axes of the conventional cell."], "caution": "Some of these results are doubtful; see the notes after them.", "values": {"electron_mass_mₑ": 0.17, "electron_masses_by_direction_mₑ": {"along c": 0.14, "along a": 0.16, "along b": 0.22}, "electron_density_of_states_mass_mₑ": 0.16, "effective_density_of_conduction_states_at_300_K_per_cm3": 1.7e+18, "conduction_bottom_at": "Γ", "distance_to_the_next_conduction_band_eV": 4.83, "hole_mass_mₑ": 2.3, "hole_masses_by_direction_mₑ": {"along c": 1.1, "along a": 2.8, "along b": 14}, "hole_density_of_states_mass_mₑ": 5.1, "effective_density_of_valence_states_at_300_K_per_cm3": 2.9e+20, "valence_top_at": "Γ", "distance_to_the_next_valence_band_eV": 0.0}, "structure": {"cell": {"a": 6.839, "b": 7.208, "c": 3.216}, "sites": [["Tl", "2a", 0, 0, 0], ["Sb", "2c", 0.5, 0, 0.5], ["O", "4h", 0.2149, 0, 0.5], ["O", "4i", 0, 0.3244, 0]], "relaxed_in": "r²SCAN", "starting_structure": "a calculated one from the Open Quantum Materials Database"}, "ground_state": {"method": "r²SCAN", "program": "dft", "energy_above_hull_meV_per_atom": 58, "magnetic_order": "none"}, "notes_on_the_results": {"notes": ["HSE06 puts the valence top at zone-boundary point k = (0.5, 0.5, 0), so the holes' masses may differ from these.", "The gap of these bands, 0.34 eV, is well under HSE06's with spin–orbit coupling, 1.21, so a light band's mass is probably too light.", "The remaining notes are on the crystal's structure and ground state.", "The crystal lies 58 meV per atom above another structure of this formula, one built by analogy with a form of TmSbO₄, in space group P2_1/c.", "In r²SCAN, a gap as narrow as this crystal's is often half the real one, or less."], "on_the_method": {"known_error": "These bands' gap is far from HSE06's, which our tests don't cover, and a light band's mass can then be off by a factor of two or more."}}, "run_times": {"this_property": ["r²SCAN single point with band energies, 5 runs (6 atoms, 300 k-points): from 9 s (bands at 124 k-points) to 12 s (bands at 320 k-points) on 4 vCPUs (AMD EPYC), summing to 53 s.", "BoltzTraP2, band interpolation and Boltzmann transport (6 atoms, 3 bands, 634 irreducible k-points): 12 s on 4 vCPUs (Intel Xeon).", "Together these used 4.3 vCPU-minutes."]}}